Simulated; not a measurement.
{"formula": "La4InSnO", "space_group": "Cmcm", "property": "magnetic ground state among collinear orders", "method": {"name": "r²SCAN", "program": "dft", "known_error": "On metals with no moment on V to Ni or in an f shell in our tests, it told rightly whether a magnet has a net moment or is an antiferromagnet in 4 of 7, gave moments to 7 of 18 that have no magnetic order, and made weak magnets' moments several times too large. Its competing phases and elements may have used any of our builds. Put on one zero, their energies agreed within 0.13 meV per atom in nine of ten, but about one magnetic run in fifty ended in another state."}, "notes": ["The moments are spins alone, and a site's is that within a sphere whose radius is about 0.4 of its atom's shortest bond.", "A label such as La1 counts that element's sites, in the structure's order.", "The values with spin–orbit coupling rest on a further run, with no atom moved and the spins started along c. All the others leave it out.", "The polarisation is averaged over about 0.1 eV."], "caution": "Some of these results are doubtful; see the notes after them.", "structure": {"cell": {"a": 6.893, "b": 17.795, "c": 6.882}, "sites": [["La", "4c", 0, 0.0652, 0.25], ["La", "4c", 0, 0.4213, 0.25], ["La", "8d", 0.25, 0.25, 0], ["In", "4c", 0, 0.8851, 0.25], ["Sn", "4c", 0, 0.6114, 0.25], ["O", "4c", 0, 0.2728, 0.25]], "relaxed_in": "r²SCAN", "starting_structure": "a calculated one from the Alexandria database"}, "values": {"magnetic_order": "ferromagnetic", "kind_of_order_is_decided_in_this_method": true, "net_moment_μB_per_formula_unit": 0.5, "magnetisation_T": 0.028, "site_moments_μB": {"La1": 0.1, "La2": 0.04}, "spin_polarisation_at_fermi_level_percent": 46, "with_spin_orbit": {"net_spin_moment_μB_per_formula_unit": 0.36}, "without_it_on_the_same_k_points": {"net_spin_moment_μB_per_formula_unit": 0.36}, "list_of_orders": [{"order": "parallel spins", "energy_meV_per_magnetic_atom": 0}, {"order": "no moments", "energy_meV_per_magnetic_atom": 9.3}]}, "ground_state": {"method": "r²SCAN", "program": "dft", "energy_above_hull_meV_per_atom": 71}, "notes_on_the_results": {"notes": ["By their coarse meshes of k-points, the list's energies can be several meV off.", "DFT often gives a metal weak moments that the real one lacks, so this one's may not be real.", "This is the lowest state found from seven collinear starts. The list's distances and energies, per magnetic atom, are from rougher runs with fewer k-points, on the structure relaxed from parallel spins. With the full k-points, and relaxed only where that promised a gain, the best other state lies 8.5 meV per magnetic atom higher. Most of the moment lies outside the spheres of the atoms that count as magnetic, so these energies aren't couplings between those atoms' spins. The atoms that count as magnetic here are 1/4 of the La.", "Its states at the Fermi level have no value with spin–orbit coupling, since the ground state and the further runs with it and without it don't all have the same net moment, which may or may not be the coupling's doing."]}}